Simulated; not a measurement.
{"material": "Ni₅Al₃ with Pb on 4 of 9 Al sites", "family": "alloyed compounds of solder joints and wire bonds", "design": {"compound": "Ni5Al3", "pad_additive": "none", "pad_percent": 30, "solder_additive": "Pb", "solder_percent": 50}, "formula": "Ni15Al5Pb4", "started_from": "a structure of the plain compound from a list of calculated crystals, which a learned potential may have relaxed", "space_group_of_that_start": "Cmmm", "method": "r²SCAN, at 0 K, with the cell and atoms relaxed and without spin–orbit coupling", "check_against_measurements": {"summary": "For plain compounds the change of volume passed its check against diffraction, where differences between two missed by 1.6 percentage points (root mean square, 106 crystals), or 2.1 for those of Fe and Co (19). So did an additive's effect on it in alloys without Fe or Co, missing by 0.8 in 10 series. The heat was compared with calorimetry on 52 crystals, and on 11 additions, whose effects it missed by 3.7 kJ for each mole of atoms, against a bar of 2.5, and the energy above rivals is unchecked.", "properties": {"change of volume": {"bar": "missed, with an error in an additive's effect of 1.01 percentage points in alloys with Fe or Co, the only ones that missed, against a bar of 1 and 1.7 for predicting no change", "least_change_taken_as_resolved": "2.2 percentage points"}, "heat of reaction": {"bar": "missed, with an error in a change of 11 kJ for each mole of atoms, against a bar of 8 and 27 for predicting no change", "least_change_taken_as_resolved": "11.1 kJ/mol of atoms"}}}, "warnings": "The compound is in the lowest of the ordered structures that were tried, which isn't always the one that is known, and it may form only when hot or under pressure. Most measured compounds of Cu, Ni, Fe and Co give out more heat than is calculated, so a positive heat needn't mean that one doesn't form. The rivals are the elements and a list of binary compounds, calculated in the same way, with no solid solutions or ternary compounds. Phonons aren't tested.", "volume_change_on_forming_from_the_solid_elements_percent": -9.98, "heat_of_formation_kJ_per_mole_of_atoms": -15.92, "energy_above_its_rivals_kJ_per_mole_of_atoms": 18.2, "rivals_lowest_mixture_by_shares_of_the_atoms": {"Pb": 0.167, "Ni3Al": 0.833}, "largest_move_of_an_atom_on_relaxing_angstrom": 0.98, "largest_strain_of_the_cells_shape_percent": 24.9, "passes_the_test_of_stability": false, "test_of_stability": "On relaxing, no atom moves by over 0.6 Å and the cell's shape strains by at most 12%. The crystal also lies at most 5 kJ for each mole of atoms above its rivals, or, if the compound without additives already lies above its own rivals, at most 5 kJ more than that.", "volume_cubic_angstrom_per_atom": 13.576, "density_g_per_cm3": 9.399, "structure_before_relaxing": {"cell_angstrom": [[5.5779, -3.483, 0.0], [5.5779, 3.483, 0.0], [-2.7399, 0.0, 8.3668]], "symbols": ["Al", "Al", "Al", "Ni", "Ni", "Ni", "Ni", "Ni", "Pb", "Pb", "Al", "Ni", "Ni", "Ni", "Ni", "Ni", "Pb", "Al", "Pb", "Ni", "Ni", "Ni", "Ni", "Ni"], "fractional_positions": [[0.5, 0.5, 0.0], [0.42638, 0.42638, 0.64724], [0.24029, 0.24029, 0.01942], [0.0, 0.0, 0.0], [0.16667, 0.66667, 0.16667], [0.33333, 0.83333, 0.83333], [0.10966, 0.557, 0.83333], [0.557, 0.10966, 0.83333], [0.16667, 0.16667, 0.66667], [0.09305, 0.09305, 0.31391], [0.90695, 0.90695, 0.68609], [0.66667, 0.66667, 0.66667], [0.83333, 0.33333, 0.83333], [0.0, 0.5, 0.5], [0.77633, 0.22367, 0.5], [0.22367, 0.77633, 0.5], [0.83333, 0.83333, 0.33333], [0.75971, 0.75971, 0.98058], [0.57362, 0.57362, 0.35276], [0.33333, 0.33333, 0.33333], [0.5, 0.0, 0.5], [0.66667, 0.16667, 0.16667], [0.443, 0.89034, 0.16667], [0.89034, 0.443, 0.16667]]}, "structure_after_relaxing": {"cell_angstrom": [[6.6094, -2.6471, -0.4972], [6.6094, 2.6471, -0.4972], [-4.0434, -0.0, 9.6154]], "symbols": ["Al", "Al", "Al", "Ni", "Ni", "Ni", "Ni", "Ni", "Pb", "Pb", "Al", "Ni", "Ni", "Ni", "Ni", "Ni", "Pb", "Al", "Pb", "Ni", "Ni", "Ni", "Ni", "Ni"], "fractional_positions": [[0.506, 0.506, -0.00591], [0.40846, 0.40846, 0.7051], [0.26744, 0.26744, -0.00582], [0.00521, 0.00521, -0.01786], [0.17733, 0.68928, 0.12942], [0.33597, 0.82767, 0.83939], [0.08286, 0.57893, 0.8404], [0.57893, 0.08286, 0.8404], [0.14065, 0.14065, 0.65398], [0.14161, 0.14161, 0.29643], [0.91168, 0.91168, 0.71319], [0.65101, 0.65101, 0.6883], [0.82767, 0.33597, 0.83939], [-0.00645, 0.51292, 0.54616], [0.68821, 0.21988, 0.54813], [0.21988, 0.68821, 0.54813], [0.83866, 0.83866, 0.31799], [0.75906, 0.75906, 0.97252], [0.55862, 0.55862, 0.39149], [0.34602, 0.34602, 0.27681], [0.51292, -0.00645, 0.54616], [0.68928, 0.17733, 0.12942], [0.43127, 0.92762, 0.10342], [0.92762, 0.43127, 0.10342]]}, "additives_sites": "One ordered arrangement, the lowest that the learned potential PET-MAD found on relaxing candidates. It also gave the starting volume.", "unused_percentage": "Where the design's additive is \"none\", nothing is added, and the percentage beside it has no effect.", "run_times": ["search of arrangements with the learned potential PET-MAD (24 atoms): 93 s on 16 vCPUs (AMD EPYC).", "r²SCAN relaxation of the cell, 2 runs (24 atoms): 701 to 4,745 s each on 16 vCPUs (AMD EPYC, Intel Xeon).", "r²SCAN bands in the DFT code (24 atoms): 181 s on 16 vCPUs (Intel Xeon)."]}